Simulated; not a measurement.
{"series": "Core levels of the products of the adsorption of the chlorosilanes on bare GaN(10-10)", "what_changes": "the number of Cl", "about": "These values are gathered from the members' own records, and the series may have further members that aren't given here. A pair of members is compared in the methods that have both. The methods disagree on it if two put it in opposite orders, each by more than any stated margin, and it's otherwise too close to tell if one is within that margin. Signs are counted likewise. A percentage is null where the mean size is within the margin. Agreement between methods doesn't show that they're right.", "quantities": [{"quantity": "Si 2p3/2 binding energy from the clean face's vacuum level, in eV", "methods_and_checks": ["Plane-wave PAW DFT in VASP 6.6.1, as the difference of total energies with and without a core hole, corrected on a surface for the hole's periodic images. Each functional takes the same structure, which r²SCAN+rVV10 in our DFT code relaxed, mostly from a learned potential's proposal. Each element's binding energies are tied to one measured line, so the functionals' agreement on their size shows little, and it's their changes between members that test them. The runs have a frozen core, and on our test molecules r²SCAN's 2p shifts of Al, Si, P and S were on average 6 to 7% larger than all-electron PySCF's, by up to 0.6 eV, and some metals' were off by as large a share or more. A small shift whose initial- and final-state parts nearly cancel can be off by a larger one. A member with unlike atoms of an element gives the sort that its note names. Unless the quantity names an element, that atom can be of another element from one member to the next, as the one that binds comes first. Outside metals each face has its own zero, its vacuum level, so a change of binding energy between faces includes that of their potentials, and spectra wouldn't show it as it stands. Members can differ in their site and coverage, and their own records have the known errors."], "members": [{"member": "SiH4", "note": "2p3/2 of Si in SiH3, bonded to 3 H, and to N of the surface; its sort is unchecked against measurements", "r²SCAN": 106.17, "HSE06": 106.2, "PBEsol": 106.11}, {"member": "SiH2Cl2", "note": "2p3/2 of Si in ClH2Si, bonded to 2 H and Cl, and to N of the surface; its sort is unchecked against measurements", "r²SCAN": 106.8, "HSE06": 106.83, "PBEsol": 106.71}, {"member": "SiHCl3", "note": "2p3/2 of Si in Cl2HSi, bonded to H and 2 Cl, and to N of the surface; its sort is unchecked against measurements", "r²SCAN": 107.52, "HSE06": 107.56, "PBEsol": 107.38}, {"member": "SiCl4", "note": "2p3/2 of Si in Cl3Si, bonded to 3 Cl, and to N of the surface; its sort is unchecked against measurements", "r²SCAN": 108.26, "HSE06": 108.32, "PBEsol": 108.07}], "agreement": {"margin": 0.1, "all methods": {"on_each_member's_sign": {"agree": 4, "disagree": 0}, "on_each_pair's_order": {"agree": 6, "disagree": 0}}, "HSE06 against r²SCAN": {"on_each_member's_sign": {"agree": 4, "disagree": 0}, "on_each_pair's_order": {"agree": 6, "disagree": 0}, "mean_difference": 0.04, "mean_absolute_difference_as_percent_of_the_mean_size": 0.0, "mean_absolute_difference_in_changes_between_members_as_percent_of_their_mean_size": 1.4}, "PBEsol against r²SCAN": {"on_each_member's_sign": {"agree": 4, "disagree": 0}, "on_each_pair's_order": {"agree": 6, "disagree": 0}, "mean_difference": -0.12, "mean_absolute_difference_as_percent_of_the_mean_size": 0.1, "mean_absolute_difference_in_changes_between_members_as_percent_of_their_mean_size": 6.3}}}, {"quantity": "shift of the named atom's line from the free molecule's, in eV", "methods_and_checks": ["Plane-wave PAW DFT in VASP 6.6.1, as the difference of total energies with and without a core hole, corrected on a surface for the hole's periodic images. Each functional takes the same structure, which r²SCAN+rVV10 in our DFT code relaxed, mostly from a learned potential's proposal. Each element's binding energies are tied to one measured line, so the functionals' agreement on their size shows little, and it's their changes between members that test them. The runs have a frozen core, and on our test molecules r²SCAN's 2p shifts of Al, Si, P and S were on average 6 to 7% larger than all-electron PySCF's, by up to 0.6 eV, and some metals' were off by as large a share or more. A small shift whose initial- and final-state parts nearly cancel can be off by a larger one. A member with unlike atoms of an element gives the sort that its note names. Unless the quantity names an element, that atom can be of another element from one member to the next, as the one that binds comes first. Outside metals each face has its own zero, its vacuum level, so a change of binding energy between faces includes that of their potentials, and spectra wouldn't show it as it stands. Members can differ in their site and coverage, and their own records have the known errors."], "members": [{"member": "SiH4", "note": "2p3/2 of Si in SiH3, bonded to 3 H, and to N of the surface; counted from free SiH4's Si bonded to 4 H; its sort is unchecked against measurements", "r²SCAN": -0.93, "HSE06": -0.9, "PBEsol": -0.99}, {"member": "SiH2Cl2", "note": "2p3/2 of Si in ClH2Si, bonded to 2 H and Cl, and to N of the surface; counted from free SiH2Cl2's Si bonded to 2 H and 2 Cl; its sort is unchecked against measurements", "r²SCAN": -2.05, "HSE06": -2.05, "PBEsol": -2.03}, {"member": "SiHCl3", "note": "2p3/2 of Si in Cl2HSi, bonded to H and 2 Cl, and to N of the surface; counted from free SiHCl3's Si bonded to H and 3 Cl; its sort is unchecked against measurements", "r²SCAN": -2.03, "HSE06": -2.04, "PBEsol": -2.0}, {"member": "SiCl4", "note": "2p3/2 of Si in Cl3Si, bonded to 3 Cl, and to N of the surface; counted from free SiCl4's Si bonded to 4 Cl; its sort is unchecked against measurements", "r²SCAN": -1.94, "HSE06": -1.96, "PBEsol": -1.91}], "agreement": {"margin": 0.1, "all methods": {"on_each_member's_sign": {"agree": 4, "disagree": 0}, "on_each_pair's_order": {"agree": 3, "disagree": 0, "too_close_to_tell": 3}}, "HSE06 against r²SCAN": {"on_each_member's_sign": {"agree": 4, "disagree": 0}, "on_each_pair's_order": {"agree": 3, "disagree": 0, "too_close_to_tell": 3}, "mean_difference": 0.0, "mean_absolute_difference_as_percent_of_the_mean_size": 0.9, "mean_absolute_difference_in_changes_between_members_as_percent_of_their_mean_size": 4.6}, "PBEsol against r²SCAN": {"on_each_member's_sign": {"agree": 4, "disagree": 0}, "on_each_pair's_order": {"agree": 4, "disagree": 0, "too_close_to_tell": 2}, "mean_difference": 0.005, "mean_absolute_difference_as_percent_of_the_mean_size": 2.0, "mean_absolute_difference_in_changes_between_members_as_percent_of_their_mean_size": 8.1}}}, {"quantity": "shift from the substrate's own line, of a surface atom that the species has changed, in eV", "methods_and_checks": ["Plane-wave PAW DFT in VASP 6.6.1, as the difference of total energies with and without a core hole, corrected on a surface for the hole's periodic images. Each functional takes the same structure, which r²SCAN+rVV10 in our DFT code relaxed, mostly from a learned potential's proposal. Each element's binding energies are tied to one measured line, so the functionals' agreement on their size shows little, and it's their changes between members that test them. The runs have a frozen core, and on our test molecules r²SCAN's 2p shifts of Al, Si, P and S were on average 6 to 7% larger than all-electron PySCF's, by up to 0.6 eV, and some metals' were off by as large a share or more. A small shift whose initial- and final-state parts nearly cancel can be off by a larger one. A member with unlike atoms of an element gives the sort that its note names. Unless the quantity names an element, that atom can be of another element from one member to the next, as the one that binds comes first. Outside metals each face has its own zero, its vacuum level, so a change of binding energy between faces includes that of their potentials, and spectra wouldn't show it as it stands. Members can differ in their site and coverage, and their own records have the known errors."], "members": [{"member": "SiH4", "note": "1s of surface N bonded to 3 Ga, and to Si of the species; its sort is unchecked against measurements", "r²SCAN": 0.62, "HSE06": 0.63, "PBEsol": 0.55}, {"member": "SiH2Cl2", "note": "2p3/2 of surface Ga bonded to 3 N, and to Cl of the species; the mean of 1 at 0.44 and 1 at 0.91 in r²SCAN; its sort is unchecked against measurements", "r²SCAN": 0.68, "HSE06": 0.71, "PBEsol": 0.64}, {"member": "SiHCl3", "note": "2p3/2 of surface Ga bonded to 3 N, and to Cl of the species; its sort is unchecked against measurements", "r²SCAN": 0.46, "HSE06": 0.49, "PBEsol": 0.42}, {"member": "SiCl4", "note": "2p3/2 of surface Ga bonded to 3 N, and to Cl of the species; its sort is unchecked against measurements", "r²SCAN": 0.43, "HSE06": 0.46, "PBEsol": 0.4}], "agreement": {"margin": 0.1, "all methods": {"on_each_member's_sign": {"agree": 4, "disagree": 0}, "on_each_pair's_order": {"agree": 4, "disagree": 0, "too_close_to_tell": 2}}, "HSE06 against r²SCAN": {"on_each_member's_sign": {"agree": 4, "disagree": 0}, "on_each_pair's_order": {"agree": 4, "disagree": 0, "too_close_to_tell": 2}, "mean_difference": 0.025, "mean_absolute_difference_as_percent_of_the_mean_size": 4.6, "mean_absolute_difference_in_changes_between_members_as_percent_of_their_mean_size": 6.6}, "PBEsol against r²SCAN": {"on_each_member's_sign": {"agree": 4, "disagree": 0}, "on_each_pair's_order": {"agree": 4, "disagree": 0, "too_close_to_tell": 2}, "mean_difference": -0.045, "mean_absolute_difference_as_percent_of_the_mean_size": 8.2, "mean_absolute_difference_in_changes_between_members_as_percent_of_their_mean_size": 13.2}}}, {"quantity": "Cl 2p3/2 binding energy from the clean face's vacuum level, in eV", "methods_and_checks": ["Plane-wave PAW DFT in VASP 6.6.1, as the difference of total energies with and without a core hole, corrected on a surface for the hole's periodic images. Each functional takes the same structure, which r²SCAN+rVV10 in our DFT code relaxed, mostly from a learned potential's proposal. Each element's binding energies are tied to one measured line, so the functionals' agreement on their size shows little, and it's their changes between members that test them. The runs have a frozen core, and on our test molecules r²SCAN's 2p shifts of Al, Si, P and S were on average 6 to 7% larger than all-electron PySCF's, by up to 0.6 eV, and some metals' were off by as large a share or more. A small shift whose initial- and final-state parts nearly cancel can be off by a larger one. A member with unlike atoms of an element gives the sort that its note names. Unless the quantity names an element, that atom can be of another element from one member to the next, as the one that binds comes first. Outside metals each face has its own zero, its vacuum level, so a change of binding energy between faces includes that of their potentials, and spectra wouldn't show it as it stands. Members can differ in their site and coverage, and their own records have the known errors."], "members": [{"member": "SiH2Cl2", "note": "2p3/2 of Cl in ClH2Si, bonded to Si, and to Ga of the surface; its sort is unchecked against measurements", "r²SCAN": 205.13, "HSE06": 205.08, "PBEsol": 205.1}, {"member": "SiHCl3", "note": "2p3/2 of Cl in Cl2HSi, bonded to Si, and to Ga of the surface; its sort is unchecked against measurements", "r²SCAN": 205.3, "HSE06": 205.27, "PBEsol": 205.26}, {"member": "SiCl4", "note": "2p3/2 of Cl in Cl3Si, bonded to Si, and to Ga of the surface; its sort is unchecked against measurements", "r²SCAN": 205.43, "HSE06": 205.4, "PBEsol": 205.39}], "agreement": {"margin": 0.1, "all methods": {"on_each_member's_sign": {"agree": 3, "disagree": 0}, "on_each_pair's_order": {"agree": 3, "disagree": 0}}, "HSE06 against r²SCAN": {"on_each_member's_sign": {"agree": 3, "disagree": 0}, "on_each_pair's_order": {"agree": 3, "disagree": 0}, "mean_difference": -0.0367, "mean_absolute_difference_as_percent_of_the_mean_size": 0.0, "mean_absolute_difference_in_changes_between_members_as_percent_of_their_mean_size": 6.7}, "PBEsol against r²SCAN": {"on_each_member's_sign": {"agree": 3, "disagree": 0}, "on_each_pair's_order": {"agree": 3, "disagree": 0}, "mean_difference": -0.0367, "mean_absolute_difference_as_percent_of_the_mean_size": 0.0, "mean_absolute_difference_in_changes_between_members_as_percent_of_their_mean_size": 3.3}}}]}